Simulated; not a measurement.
{"formula": "NdNi9Si2", "space_group": "I4_1/amd", "property": "electric field gradients and quadrupole couplings", "method": {"name": "r²SCAN", "program": "our DFT code", "known_error": "In our tests on 74 crystals, 83 quadrupole couplings of various elements lay typically 10% from the measured ones, and within 25% four times in five, though small ones can be far off."}, "notes": ["The gradients are for atoms at rest. Vzz is the tensor's principal value of largest size. A coupling is the size of eQVzz/h, for the isotope's tabulated quadrupole moment Q (Stone, IAEA, INDC(NDS)-0833, 2021). A site's number counts its element's sites in the structure's order.", "In our tests on five metals of lanthanides with 4f in the core, each relaxed in both codes, our DFT code's and VASP's gradients at atoms other than the lanthanide and Pt differed by up to a quarter, and small ones and their asymmetries by more.", "Any hyperfine field from the 4f moments of Nd is left out.", "The remaining notes are on the crystal's structure and ground state.", "Nd is calculated as trivalent, with its 4f electrons held in the core, so their moment and levels are left out. Its PAW file is pslibrary's, regenerated with an added f projector that was set by agreement with VASP."], "caution": "Some of these results are doubtful; see the notes after them.", "values": {"sites": {"Nd": {"Vzz_1e21_V_per_m2": null}, "Ni1": {"Vzz_1e21_V_per_m2": 1.47, "asymmetry": 0.0, "Vzz_axis": "along c", "isotope": "61Ni", "quadrupole_coupling_size_MHz": 5.74, "highest_NQR_line_MHz": 2.87}, "Ni2": {"Vzz_1e21_V_per_m2": -2.36, "asymmetry": 0.86, "Vzz_axis": "at right angles to c", "isotope": "61Ni", "quadrupole_coupling_size_MHz": 9.25, "highest_NQR_line_MHz": 5.16}, "Si": {"Vzz_1e21_V_per_m2": 2.65, "asymmetry": 0.04}}}, "structure": {"origin_choice": 2, "cell": {"a": 9.728, "c": 6.16}, "sites": [["Nd", "4a", 0, 0.75, 0.125], ["Ni", "4b", 0, 0.25, 0.375], ["Ni", "32i", 0.1249, 0.0463, 0.1887], ["Si", "8d", 0, 0, 0.5]], "relaxed_in": "r²SCAN", "starting_structure": "a calculated one from the Materials Project"}, "ground_state": {"method": "r²SCAN", "program": "our DFT code", "energy_above_hull_meV_per_atom": 0, "magnetic_order_without_4f_moments": "none"}, "notes_on_the_results": {"notes": ["In 10²¹ V/m², Vzz comes out as +2.32 (asymmetry 0.00) at Nd. That isn't given as a value, since the 4f electrons are frozen as a round shell, which leaves out their own gradient.", "By Löwdin's projections, Ni1's d orbitals hold 8.89 electrons, and dxy + dx²−y² − (dxz + dyz)/2 − dz² is −0.07, with z along the axis of Vzz; Ni2's d orbitals hold 8.88 electrons, and dxy + dx²−y² − (dxz + dyz)/2 − dz² is −0.02, with z along the axis of Vzz. These counts move charge from anions to cations, so they compare only between sites with like neighbours, and to about 0.03 electron. A positive imbalance makes Vzz more positive, but uneven p orbitals, which aren't counted, often outweigh it.", "The gradient at Ni1 and Ni2 is less sure than the known error says. In our repeats of gradients over 0.3 × 10²¹ V/m² that passed our other checks, our DFT code's and VASP's sizes differed by over a quarter at 17 of 48 sites of Ni and 12 of 44 of Ir, against 4% of all others.", "At Si, a coarser mesh of k-points may change the gradient by up to a quarter, or by 0.04 × 10²¹ V/m² where it is small.", "Where the asymmetry is near 1, Vzz's sign and axis say little."]}, "run_times": {"this_property": ["Our DFT code, r²SCAN single point with electric field gradients, 2 runs (24 atoms): 25 s (320 k-points) and 32 s (768 k-points) on 16 vCPUs (AMD EPYC).", "Our DFT code, r²SCAN single point (24 atoms, 320 k-points): 38 s on 16 vCPUs (AMD EPYC).", "Together these used 25 vCPU-minutes."]}}